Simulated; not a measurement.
{"material": "amorphous SiO₂/largely crystalline HfO₂ with an oxide layer of 50% Al and 50% Tm", "family": "dipole layers between amorphous silica and largely crystalline hafnia", "design": {"dopant": "Tm", "codopant": "Al", "share": 50}, "added_cations_1e14_per_cm2": {"Al": 3.63, "Tm": 3.63}, "method": "Learned potentials made this structure. NEP89 quenched the two films, and PET-MAD relaxed them, and then, with every mass set to 25 u, melted the middle of the stack at 5000 K, held it at 3200 K for 4.5 ps, cooled it to 1400 K in 9 ps and then to 100 K, and relaxed it. r²SCAN in our DFT code at 500 eV (PAW, Γ point, dipole correction) then relaxed it for up to 12 steps, towards 0.12 eV/Å. Atoms tagged 0 stayed where the potentials put them, and those tagged 2 moved as one body. The undoped stacks' and crystalline oxides' values were calculated beforehand in our DFT code, with the same PAW files. A threshold shift is the vacuum step of a blank, which is the same stack with a layer of HfO₂, less this stack's. The learned potential is poor for open 4f shells, so it melted Lu in place of Tm, and only the DFT relaxation tells the two apart. There Tm is trivalent, with its 4f electrons held in the core, so their levels are left out of the gap.", "check_against_measurements": "This method missed its check: for six elements, differences between mean shifts were 0.32 V off, where 0.25 was allowed and predicting no change gives 0.44. That supports a large change's direction, and not its size. The other quantities are unchecked. Measured with Al alone, in other stacks: +40 mV for each 10¹⁴/cm² (Suarez-Segovia et al., IEEE Electron Device Letters), and +0.12 V for 0.56 nm of its oxide (Zheng et al., IEEE Transactions on Electron Devices, 2022). No measured shift was compared for Tm.", "limits": "There is no silicon channel, gate metal or fixed charge, and the layer was put at the interface by hand. The potentials have no explicit long-range electrostatics. PET-MAD's energies favour large dipoles more than r²SCAN's do, so it probably exaggerates differences between layers. The slab's free faces can set its gap. The melt's height is fixed by an assumed volume for each oxide, which the added thickness mostly repeats.", "note": "This is one small glass. Its step scatters from glass to glass by 0.6 to 1.2 V, depending on the layer, so only the mean of many is a prediction. A state's shares are as our DFT code divides it among the atoms, and another division would give other shares.", "caution": "Some of these results are doubtful; see the notes after them.", "zero_of_the_shifts": "The blank only adds HfO₂ to HfO₂, which should shift nothing, yet its vacuum step lies 0.26 ± 0.05 V from that of the stack with no layer, for an unknown cause. So the zero of these shifts is unsure by about that much, and those from the blank were mostly more negative than the measured ones. This layer's mean shift is negative from the blank and positive from the stack with no layer, so the calculation doesn't show which way it moves a threshold.", "threshold_shift_of_all_cells_V": {"mean": -0.088, "standard_error": 0.086, "cells": 127, "mean_from_the_stack_with_no_layer": 0.173}, "r2SCAN": {"vacuum_step_hafnia_less_silica_eV": -0.839, "slab_gap_eV": 4.479, "highest_filled_state_shares": {"Si": 0.0, "O": 0.95, "Hf": 0.05, "Tm": 0.0, "Al": 0.0}, "lowest_empty_state_shares": {"Si": 0.17, "O": 0.65, "Hf": 0.05, "Tm": 0.08, "Al": 0.05}, "threshold_shift_V": -1.136, "largest_force_left_eV_per_angstrom": 0.056, "dopants": {"Al": {"effective_coordination_number": 3.92, "oxygen_bond_angstrom": 1.768, "share_of_its_oxygens_on_Si": 0.43, "share_of_its_oxygens_on_Hf": 0.43}, "Tm": {"effective_coordination_number": 5.06, "oxygen_bond_angstrom": 2.206, "share_of_its_oxygens_on_Si": 0.55, "share_of_its_oxygens_on_Hf": 0.5}}, "Si_O_Si_bridges": 39, "oxygens_on_one_Si": 18, "O_O_bonds": 0}, "structure_from_the_learned_potentials": {"cell_angstrom": [10.5, 10.5, 29.0], "elements": "Si Si O O O Si O Si Si O O Si O O Si O O O O O O Si O O Si Si Si Si O O O Si O O O O Si O Si O O O O O Si O O O Si O O Si O Si O O Si O O O Si O Si O O O O O Si O Si O O O O Hf O Hf O Hf O O Hf O Hf Hf O O Hf O O O Hf O Hf O Hf O O O Hf O Hf O Hf Hf O Hf O O O O O O O O O O O O Hf O O O O Hf Hf O O Hf O O O Hf Hf Hf O Hf O O Hf O O O O O O Tm O Al Tm O O O O Tm Al O O O Al Al O Tm", "tags": "01101100010001111011011010111101100111011111110010010011101000001100010021211111222212222112121221111122111221211121212122121212122221222111221111111111111111111111", "positions_angstrom": [[5.265, 9.789, 6.358], [7.424, 5.885, 9.415], [0.852, 3.516, 13.961], [4.364, 3.748, 6.763], [8.514, 5.429, 10.518], [2.056, 2.43, 13.625], [2.082, 4.79, 7.414], [4.171, 7.804, 8.372], [0.012, 1.104, 7.085], [5.015, 9.43, 11.295], [4.382, 6.175, 8.091], [0.307, 8.926, 6.094], [2.952, 1.602, 7.568], [7.152, 0.265, 14.152], [9.121, 8.78, 11.429], [4.159, 6.371, 14.623], [6.895, 6.182, 14.816], [5.263, 8.869, 7.736], [9.948, 3.4, 11.353], [9.329, 7.679, 12.568], [6.665, 4.502, 8.884], [3.457, 9.526, 10.684], [1.794, 2.912, 9.326], [0.81, 10.486, 6.197], [5.581, 8.779, 18.778], [8.231, 9.89, 6.331], [0.926, 8.513, 14.891], [6.163, 8.213, 11.394], [3.311, 3.217, 12.967], [1.118, 9.924, 14.098], [0.596, 0.721, 8.584], [5.564, 6.141, 13.848], [8.839, 0.148, 17.325], [3.448, 6.298, 5.723], [4.139, 8.991, 5.432], [5.717, 4.826, 20.104], [1.101, 10.321, 12.517], [7.25, 2.318, 10.566], [2.056, 1.378, 8.902], [2.24, 9.416, 11.776], [9.396, 8.318, 9.918], [9.983, 8.585, 15.634], [6.497, 7.142, 10.144], [5.542, 4.645, 13.231], [10.012, 4.73, 10.449], [5.631, 1.955, 13.044], [1.498, 8.148, 5.303], [10.365, 4.466, 8.89], [5.693, 0.931, 14.434], [6.758, 9.815, 5.672], [2.825, 8.132, 7.513], [6.148, 3.198, 9.811], [8.307, 6.558, 8.183], [2.994, 7.885, 5.906], [3.611, 8.138, 9.846], [2.99, 0.368, 9.85], [4.862, 3.361, 12.544], [8.932, 0.849, 6.722], [7.524, 9.236, 11.538], [9.318, 9.075, 5.405], [3.603, 5.219, 6.983], [0.397, 2.699, 6.975], [4.455, 2.186, 7.37], [5.073, 0.924, 6.533], [5.044, 3.609, 10.964], [0.572, 5.784, 11.096], [5.297, 2.321, 8.769], [10.45, 8.149, 7.512], [1.056, 3.74, 8.084], [5.865, 7.3, 12.7], [9.045, 8.014, 8.342], [8.076, 9.159, 7.764], [2.178, 5.739, 23.637], [4.477, 10.467, 14.681], [9.174, 5.739, 23.634], [9.06, 8.637, 17.809], [8.797, 2.267, 13.635], [3.908, 5.72, 19.541], [0.378, 7.688, 18.132], [7.71, 0.727, 19.159], [9.167, 2.929, 23.693], [2.172, 0.488, 23.643], [0.425, 1.78, 23.271], [0.429, 0.527, 21.688], [9.281, 3.456, 18.304], [9.18, 9.618, 22.174], [9.178, 0.49, 23.645], [0.424, 3.253, 21.885], [3.926, 7.028, 23.27], [0.478, 2.206, 17.98], [5.62, 4.597, 16.584], [5.675, 8.178, 23.697], [7.418, 5.919, 19.645], [5.671, 0.488, 23.63], [2.606, 6.157, 15.864], [7.433, 0.521, 21.687], [2.176, 4.366, 22.166], [5.632, 7.167, 19.03], [2.15, 4.615, 20.03], [7.548, 2.334, 17.752], [5.463, 2.853, 17.514], [1.383, 10.222, 17.744], [9.171, 4.364, 22.168], [7.412, 5.775, 21.688], [0.316, 6.195, 19.61], [3.893, 0.663, 19.52], [2.259, 1.857, 19.788], [5.669, 4.368, 22.17], [2.178, 2.931, 23.694], [0.421, 4.754, 18.218], [2.176, 8.181, 23.696], [4.203, 9.37, 18.03], [2.243, 9.78, 20.013], [5.725, 1.564, 19.251], [7.43, 8.499, 21.885], [9.126, 4.689, 20.063], [5.671, 5.736, 23.648], [8.907, 7.246, 19.498], [3.914, 0.519, 21.682], [9.559, 5.277, 13.454], [5.676, 9.61, 22.166], [5.668, 2.929, 23.694], [2.199, 7.106, 19.882], [3.927, 8.495, 21.877], [7.79, 4.95, 17.933], [3.921, 1.779, 23.264], [2.106, 3.381, 18.355], [3.923, 3.243, 21.869], [7.002, 9.306, 18.24], [7.425, 7.028, 23.272], [0.429, 8.499, 21.875], [0.43, 5.776, 21.683], [7.418, 3.249, 21.875], [0.524, 0.7, 19.392], [0.428, 7.032, 23.266], [2.177, 9.617, 22.168], [3.93, 5.772, 21.686], [2.222, 8.435, 18.354], [5.42, 9.659, 20.122], [0.477, 5.907, 15.705], [7.421, 1.782, 23.266], [9.181, 8.179, 23.697], [4.023, 4.014, 18.478], [3.694, 1.639, 17.587], [2.323, 1.763, 15.018], [10.052, 10.101, 11.867], [3.247, 6.619, 17.659], [9.055, 6.805, 14.906], [2.167, 8.334, 15.955], [0.118, 6.442, 12.598], [8.285, 1.565, 15.738], [1.459, 1.391, 12.488], [1.108, 7.336, 13.768], [9.498, 3.399, 16.16], [8.0, 7.188, 16.791], [7.731, 1.162, 12.213], [0.524, 4.146, 15.694], [2.214, 4.186, 16.341], [9.334, 9.863, 19.746], [9.22, 1.93, 19.705], [6.904, 5.728, 16.575], [9.778, 3.58, 13.064], [6.013, 1.891, 15.731], [2.948, 0.2, 16.116]]}, "structure_after_r2SCAN": {"cell_angstrom": [10.5, 10.5, 29.0], "elements": "Si Si O O O Si O Si Si O O Si O O Si O O O O O O Si O O Si Si Si Si O O O Si O O O O Si O Si O O O O O Si O O O Si O O Si O Si O O Si O O O Si O Si O O O O O Si O Si O O O O Hf O Hf O Hf O O Hf O Hf Hf O O Hf O O O Hf O Hf O Hf O O O Hf O Hf O Hf Hf O Hf O O O O O O O O O O O O Hf O O O O Hf Hf O O Hf O O O Hf Hf Hf O Hf O O Hf O O O O O O Tm O Al Tm O O O O Tm Al O O O Al Al O Tm", "tags": "01101100010001111011011010111101100111011111110010010011101000001100010021211111222212222112121221111122111221211121212122121212122221222111221111111111111111111111", "positions_angstrom": [[5.265, 9.789, 6.358], [7.42, 5.886, 9.403], [0.965, 3.59, 13.884], [4.364, 3.748, 6.763], [8.504, 5.444, 10.517], [2.137, 2.478, 13.547], [2.082, 4.79, 7.414], [4.171, 7.804, 8.372], [0.012, 1.104, 7.085], [5.054, 9.456, 11.223], [4.382, 6.175, 8.091], [0.307, 8.926, 6.094], [2.952, 1.602, 7.568], [7.298, 0.298, 14.055], [9.158, 8.812, 11.401], [4.252, 6.408, 14.49], [6.982, 6.252, 14.737], [5.263, 8.869, 7.736], [9.97, 3.424, 11.33], [9.394, 7.727, 12.542], [6.665, 4.502, 8.884], [3.487, 9.542, 10.654], [1.796, 2.912, 9.321], [0.81, 10.486, 6.197], [5.748, 8.837, 18.615], [8.231, 9.89, 6.331], [1.046, 8.546, 14.792], [6.204, 8.25, 11.325], [3.414, 3.24, 12.911], [1.162, 9.99, 14.037], [0.596, 0.721, 8.584], [5.669, 6.166, 13.762], [9.055, 0.197, 17.251], [3.448, 6.298, 5.723], [4.139, 8.991, 5.432], [5.89, 4.881, 19.947], [1.143, 10.384, 12.462], [7.322, 2.315, 10.472], [2.056, 1.378, 8.902], [2.271, 9.454, 11.744], [9.432, 8.326, 9.901], [10.117, 8.605, 15.56], [6.503, 7.172, 10.076], [5.676, 4.66, 13.176], [10.008, 4.757, 10.433], [5.76, 1.988, 12.967], [1.498, 8.148, 5.303], [10.365, 4.466, 8.89], [5.837, 0.957, 14.335], [6.758, 9.815, 5.672], [2.825, 8.132, 7.513], [6.184, 3.191, 9.781], [8.307, 6.558, 8.183], [2.994, 7.885, 5.906], [3.605, 8.137, 9.84], [3.014, 0.381, 9.826], [4.969, 3.382, 12.506], [8.932, 0.849, 6.722], [7.566, 9.261, 11.477], [9.318, 9.075, 5.405], [3.603, 5.219, 6.983], [0.397, 2.699, 6.975], [4.455, 2.186, 7.37], [5.073, 0.924, 6.533], [5.109, 3.628, 10.929], [0.584, 5.824, 11.018], [5.297, 2.321, 8.769], [10.45, 8.149, 7.512], [1.056, 3.74, 8.084], [5.936, 7.324, 12.616], [9.045, 8.014, 8.342], [8.076, 9.159, 7.764], [2.345, 5.789, 23.486], [4.609, 10.501, 14.544], [9.34, 5.789, 23.483], [9.226, 8.686, 17.711], [8.916, 2.31, 13.59], [4.077, 5.759, 19.396], [0.552, 7.727, 18.018], [7.848, 0.775, 19.091], [9.334, 2.979, 23.542], [2.339, 0.538, 23.492], [0.591, 1.83, 23.12], [0.595, 0.577, 21.537], [9.417, 3.493, 18.192], [9.347, 9.668, 22.023], [9.345, 0.54, 23.494], [0.591, 3.303, 21.734], [4.092, 7.078, 23.119], [0.615, 2.253, 17.862], [5.735, 4.643, 16.473], [5.842, 8.228, 23.546], [7.587, 5.98, 19.502], [5.838, 0.538, 23.479], [2.747, 6.189, 15.764], [7.6, 0.571, 21.536], [2.343, 4.416, 22.015], [5.809, 7.224, 18.864], [2.285, 4.678, 19.874], [7.691, 2.353, 17.647], [5.612, 2.898, 17.408], [1.541, 10.263, 17.62], [9.338, 4.414, 22.017], [7.578, 5.825, 21.536], [0.494, 6.224, 19.467], [4.043, 0.717, 19.386], [2.407, 1.899, 19.651], [5.835, 4.418, 22.019], [2.345, 2.98, 23.543], [0.566, 4.796, 18.046], [2.342, 8.231, 23.544], [4.367, 9.405, 17.87], [2.412, 9.826, 19.873], [5.861, 1.644, 19.17], [7.597, 8.549, 21.734], [9.289, 4.738, 19.914], [5.838, 5.786, 23.497], [9.082, 7.29, 19.373], [4.08, 0.569, 21.531], [9.649, 5.33, 13.383], [5.843, 9.66, 22.015], [5.835, 2.979, 23.543], [2.375, 7.154, 19.762], [4.093, 8.545, 21.726], [7.917, 4.971, 17.798], [4.087, 1.829, 23.112], [2.255, 3.414, 18.226], [4.089, 3.293, 21.718], [7.164, 9.389, 18.09], [7.592, 7.078, 23.12], [0.595, 8.549, 21.724], [0.597, 5.826, 21.532], [7.585, 3.299, 21.724], [0.667, 0.74, 19.251], [0.595, 7.082, 23.114], [2.344, 9.666, 22.017], [4.097, 5.822, 21.535], [2.387, 8.471, 18.245], [5.592, 9.708, 19.966], [0.632, 5.974, 15.582], [7.588, 1.832, 23.115], [9.347, 8.228, 23.546], [4.164, 4.036, 18.373], [3.856, 1.674, 17.454], [2.398, 1.776, 14.919], [10.086, 10.154, 11.811], [3.415, 6.661, 17.538], [9.149, 6.85, 14.83], [2.311, 8.374, 15.821], [0.201, 6.493, 12.526], [8.432, 1.584, 15.664], [1.503, 1.454, 12.406], [1.214, 7.414, 13.63], [9.636, 3.451, 16.051], [8.112, 7.234, 16.716], [7.902, 1.212, 12.132], [0.658, 4.219, 15.636], [2.367, 4.222, 16.218], [9.479, 9.899, 19.65], [9.365, 1.972, 19.594], [7.004, 5.79, 16.49], [9.874, 3.633, 13.041], [6.148, 1.908, 15.634], [3.088, 0.217, 16.007]]}, "notes_on_the_results": {"known_limit": "Where our DFT code holds a lanthanide's 4f shell in the core, it uses pslibrary's PAW files with an added f projector. That projector was set by agreement with VASP, so a repeat in VASP isn't wholly independent. "}, "run_times": ["melt and quench of 2 cells with the learned potential PET-MAD, 64 runs (164 atoms): 3,037 to 5,929 s each on 4 vCPUs (AMD EPYC, Intel Xeon).", "r²SCAN relaxation in our DFT code, 127 runs (164 atoms): 94 to 840 s each on 16 vCPUs (AMD EPYC, Intel Xeon).", "HSE06 single point in our DFT code, 4 runs (164 atoms): 530 to 1,198 s each on 16 vCPUs (AMD EPYC, Intel Xeon)."]}